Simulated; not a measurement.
{"formula": "BaSnSi3O9", "space_group": "P-6c2", "property": "Seebeck coefficient against doping and temperature", "of": {"carriers": "holes"}, "method": {"name": "Boltzmann equation at a constant relaxation time, on r²SCAN's bands with spin–orbit coupling", "program": "The DFT code and BoltzTraP2 26.3.1", "known_error": "In our only tests with gaps over 1 eV in r²SCAN, on three oxides and TiCoSb, whose gaps reach 2.2 eV, it fell short of all 14 measured coefficients, typically by a third. Our checks add no k-points between the lines that a note describes, so a value can occasionally be off by several times what they show, above all where many bands cross near an edge, as in a supercell."}, "notes": ["Each mass is that of one parabolic band with as many holes and the same conductivity or Seebeck coefficient.", "The values without an axis are for grains of all orientations side by side.", "While one sign of carrier conducts, the coefficient depends on how the relaxation time changes with energy, and not on its length. The second set of values has scattering in proportion to the density of states, which in doped crystals missed measurements by more, nearly always falling short, and sometimes had the wrong sign.", "Doping only moves the Fermi level in the static crystal's bands, which is crude at 10²¹ per cm³. Phonon drag and polarons are left out, and whether the crystal can be so doped or so heated isn't calculated.", "The remaining notes are on the crystal's structure and ground state.", "The gap in r²SCAN is typically 20 to 30% too narrow, by our tests."], "caution": "Some of these results are doubtful; see the notes after them.", "structure": {"cell": {"a": 6.753, "c": 9.888}, "sites": [["Ba", "2a", 0, 0, 0], ["Sn", "2c", "1/3", "2/3", 0], ["Si", "6k", 0.4479, 0.0503, 0.25], ["O", "6k", 0.4173, 0.2774, 0.25], ["O", "12l", 0.0873, 0.41, 0.1144]], "relaxed_in": "r²SCAN", "starting_structure": "a measured one from the Crystallography Open Database"}, "values": {"net_doping_per_cm3": [1e+18, 1e+19, 1e+20, 1e+21], "seebeck_coefficient_microvolt_per_K": {"300 K": [702, 504, 305, 109], "600 K": [758, 560, 362, 164], "900 K": [792, 594, 395, 198]}, "seebeck_coefficient_with_scattering_by_density_of_states_microvolt_per_K": {"300 K": [702, 503, 304, 105], "600 K": [744, 545, 346, 143], "900 K": [769, 570, 371, 170]}, "seebeck_coefficient_by_axis_microvolt_per_K": {"a": {"300 K": [689, 490, 291, 91], "600 K": [740, 541, 343, 145], "900 K": [780, 581, 383, 188]}, "c": {"300 K": [709, 511, 312, 116], "600 K": [766, 568, 369, 172], "900 K": [797, 598, 400, 201]}}, "conductivity_over_relaxation_time_1e18_per_ohm_m_s": {"300 K": [0.0083, 0.083, 0.83, 7.6], "600 K": [0.0071, 0.071, 0.71, 6.6], "900 K": [0.0059, 0.058, 0.58, 5.4]}, "conductivity_over_relaxation_time_by_axis_1e18_per_ohm_m_s": {"a": {"300 K": [0.0042, 0.042, 0.41, 3.4], "600 K": [0.0031, 0.031, 0.31, 2.7], "900 K": [0.0024, 0.024, 0.23, 2.1]}, "c": {"300 K": [0.017, 0.17, 1.7, 16], "600 K": [0.015, 0.15, 1.5, 14], "900 K": [0.013, 0.13, 1.3, 12]}}, "fermi_level_below_the_valence_band_top_eV": {"300 K": [-0.16, -0.1, -0.04, 0.05], "600 K": [-0.36, -0.24, -0.12, 0.02], "900 K": [-0.58, -0.4, -0.22, -0.03]}, "conductivity_mass_in_electron_masses": {"300 K": [3.4, 3.4, 3.4, 3.7], "600 K": [4.0, 4.0, 4.0, 4.3], "900 K": [4.8, 4.8, 4.9, 5.2]}, "seebeck_mass_in_electron_masses": {"300 K": [5.0, 5.0, 4.9, 4.0], "600 K": [3.9, 3.9, 3.8, 3.5], "900 K": [3.4, 3.4, 3.3, 3.1]}, "highest_power_factor_over_relaxation_time_1e10_W_per_m_K2_s": {"300 K": 11, "600 K": 18, "900 K": 21}, "doping_at_that_power_factor_per_cm3": {"300 K": 4e+20, "600 K": 8e+20, "900 K": 1e+21}, "seebeck_coefficient_at_that_power_factor_microvolt_per_K": {"300 K": 180, "600 K": 181, "900 K": 198}, "gap_of_these_bands_eV": 4.66}, "ground_state": {"method": "r²SCAN", "program": "dft", "energy_above_hull_meV_per_atom": 0, "magnetic_order": "none"}, "notes_on_the_results": {"notes": ["The bands have a gap of 4.66 eV, against a gap of 4.66 eV without spin–orbit coupling.", "Within 0.3 eV of their top, the valence bands have maxima at K (one valley, with one spin), at M (one valley, with one spin), at K (2 valleys, 0.15 eV lower), at H (one valley, with one spin, 0.20 eV lower) and further off at other points. Valleys with a barrier of under 15 meV between them count as one. Where the coupling parts the spins, a valley that is named for a point may lie beside it. Where two bands cross, the interpolation can make the crossing look like a valley.", "The sums count the calculated bands' states within 1.2 eV of the band edges, with BoltzTraP2's limit on the Fermi function's argument (fd._FD_XMAX) set to 60. For the second set, our script finds the mean squared velocity at each energy in bins of 0.005 meV, on up to eight randomly shifted k-meshes.", "BoltzTraP2 interpolated the bands from 180 k-points that symmetry leaves distinct, and misses further points near the edges by about 1 meV. The crystal's lattice planes lie up to 9.9 Å apart, so each k-point near a band edge was put on a line of 16 across the zone, at right angles to those planes. As a check, the sums were repeated with lines of half as many, and with a Fourier series that is smoother from one line to the next, each time with other random shifts. That changes the given tables of Seebeck coefficients and conductivities by 4% or less, with a coefficient's size taken as at least 86 μV/K and at most 500.", "The highest power factor is sought among the dopings of 10¹⁷ to 10²¹ per cm³ that give the coefficient the carriers' own sign, and leave the Fermi level within 0.5 eV of the gap. At 900 K it is still rising at one of those limits."]}, "run_times": {"this_property": ["r²SCAN+SOC single point with band energies, 4 runs (28 atoms, 48 k-points): from 25 s (bands at 3 k-points) to 2.1 min (bands at 96 k-points) on 16 vCPUs, summing to 5.2 min.", "BoltzTraP2, band interpolation and Boltzmann transport, 3 runs (28 atoms, 28 bands): from 31 s (108 irreducible k-points) to 38 s (180 irreducible k-points) on 4 vCPUs (AMD EPYC), summing to 1.8 min.", "BoltzTraP2, band interpolation and search for valleys (28 atoms, 28 bands, 80 irreducible k-points): 2 s on 4 vCPUs (Intel Xeon).", "Together these used 91 vCPU-minutes."]}}